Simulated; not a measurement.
{"formula": "SrAgVO4", "space_group": "P2_1/m", "property": "effective masses", "method": {"name": "r²SCAN without spin–orbit coupling or phonons, as the bare bands' conductivity masses, averaged over each edge's carriers at 300 K", "program": "The DFT code and BoltzTraP2 26.3.1", "known_error": "We have no test on bands as narrow as its holes', whose masses depend strongly on the functional, and whose real carriers often hop as small polarons, while in our tests the electrons' masses of 12 semiconductors were 8% off HSE06's."}, "notes": ["A carrier's mass is the harmonic mean over directions.", "The distance to the next band is the least at one k-point, among the states within 0.1 eV of the edge.", "The remaining notes are on the crystal's structure and ground state.", "r²SCAN puts Cu's and Ag's filled d levels too high, so such a compound's gap is typically 0.8 to 1.5 eV too narrow, and can close."], "structure": {"cell": {"a": 5.577, "b": 5.825, "c": 7.035, "beta": 113.17}, "sites": [["Ag", "2e", 0.0953, 0.25, 0.4869], ["Sr", "2e", 0.2945, 0.25, 0.0609], ["V", "2e", 0.7223, 0.25, 0.6839], ["O", "2e", 0.4956, 0.25, 0.7967], ["O", "2e", 0.6076, 0.25, 0.4219], ["O", "4f", 0.0729, 0.5194, 0.2211]], "relaxed_in": "r²SCAN", "starting_structure": "a calculated one from the Alexandria database"}, "values": {"electron_mass_mₑ": 1.5, "electron_masses_by_direction_mₑ": {"along b": 1.2, "at 4° from the normal to the bc plane": 1.5, "at 4° from c": 2.2}, "electron_density_of_states_mass_mₑ": 1.4, "effective_density_of_conduction_states_at_300_K_per_cm3": 4e+19, "conduction_bottom_at": "Γ", "distance_to_the_next_conduction_band_eV": 0.25, "hole_mass_mₑ": 3.5, "hole_masses_by_direction_mₑ": {"at 2° from c": 1.9, "along b": 3.4, "at 2° from the normal to the bc plane": 21}, "hole_density_of_states_mass_mₑ": 4.9, "effective_density_of_valence_states_at_300_K_per_cm3": 2.8e+20, "valence_top_at": "Γ", "distance_to_the_next_valence_band_eV": 0.09}, "ground_state": {"method": "r²SCAN", "program": "dft", "energy_above_hull_meV_per_atom": 66, "magnetic_order": "none"}, "run_times": {"this_property": ["r²SCAN single point with band energies, 5 runs (14 atoms, 48 k-points): from 7 s (bands at 77 k-points) to 19 s (bands at 289 k-points) on 16 vCPUs (AMD EPYC), summing to 63 s.", "r²SCAN single point with band energies (14 atoms, 48 k-points, bands at 1 k-point): 12 s on 4 vCPUs (AMD EPYC).", "BoltzTraP2, band interpolation and Boltzmann transport (14 atoms, 7 bands, 412 irreducible k-points): 8 s on 4 vCPUs (AMD EPYC).", "Together these used 18 vCPU-minutes."]}}